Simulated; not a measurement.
{"material": "amorphous Si₅₅K₃₀Na₁₅ oxide", "nominal_atomic_percent": {"K": 12.9, "Na": 6.45, "O": 56.99, "Si": 23.66}, "how_its_cells_were_made": "The learned potential PET-MAD-S 1.6 cooled 6 melts of about 102 atoms (starting temperature 3600 to 4100 K) at 80 to 90 K/ps, with its pressure corrected to DFT's, to 45% of their starting temperature, and then to 300 K in a few ps. VASP, in r²SCAN+rVV10 without spin, then relaxed each glass's atoms and volume at 0 K. Springs kept the hot anions from pairing. So fast a quench leaves more disorder than a real glass has, and the composition may really crystallise or unmix.", "cell": "Number 6 of 6. One cell's values scatter about the glass's.", "atoms_in_the_cell": {"K": 14, "Na": 6, "O": 58, "Si": 24}, "structure": {"method": "A learned potential's quench, last relaxed in r²SCAN+rVV10 by our DFT code.", "cubic_cell_side_angstrom": 11.791, "positions_angstrom": {"K": [[10.56, 3.93, 0.47], [8.57, 11.03, 0.59], [9.75, 4.7, 5.71], [6.71, 11.22, 4.08], [5.25, 0.65, 10.26], [6.97, 2.39, 6.59], [7.8, 5.59, 3.12], [1.04, 6.59, 9.25], [4.21, 7.28, 9.33], [2.98, 7.96, 6.01], [4.15, 9.26, 0.3], [11.11, 10.99, 9.74], [5.49, 4.19, 9.87], [0.37, 7.45, 1.15]], "Na": [[9.41, 1.99, 3.39], [1.56, 1.87, 8.56], [5.43, 10.45, 7.07], [0.89, 3.56, 2.64], [2.06, 3.79, 10.75], [1.97, 2.22, 5.15]], "O": [[2.13, 1.55, 10.69], [8.18, 4.2, 10.57], [2.8, 2.8, 7.09], [2.03, 10.66, 10.38], [8.42, 3.47, 1.94], [8.39, 7.4, 6.8], [9.8, 2.33, 9.75], [11.66, 8.59, 3.54], [7.48, 0.96, 2.22], [8.55, 8.66, 10.48], [9.67, 6.35, 10.41], [3.61, 6.36, 2.3], [7.08, 2.21, 9.2], [1.02, 6.57, 4.61], [11.65, 11.13, 3.0], [9.89, 0.36, 7.52], [10.82, 7.62, 5.91], [1.38, 11.24, 7.87], [5.79, 6.87, 6.97], [3.23, 11.75, 0.73], [7.37, 11.5, 6.54], [5.14, 4.31, 2.85], [6.72, 8.63, 8.55], [2.22, 5.36, 6.54], [9.43, 9.79, 6.67], [4.06, 0.04, 3.27], [2.36, 8.8, 8.44], [0.08, 4.03, 9.79], [0.64, 11.73, 0.53], [4.74, 4.51, 6.8], [6.1, 2.87, 0.75], [3.19, 4.81, 8.93], [11.12, 1.8, 1.99], [10.27, 8.05, 8.49], [0.19, 0.9, 5.99], [3.82, 2.31, 1.86], [4.11, 4.54, 0.43], [11.16, 8.54, 10.93], [8.18, 1.75, 11.63], [4.84, 6.17, 4.69], [8.32, 10.7, 8.93], [10.29, 6.34, 3.57], [2.54, 11.74, 5.46], [2.2, 9.96, 3.56], [1.75, 1.1, 2.64], [1.58, 5.03, 1.03], [11.21, 2.64, 7.61], [9.62, 4.6, 8.42], [7.45, 6.11, 8.91], [0.5, 10.15, 5.51], [0.45, 3.94, 4.9], [2.79, 4.6, 4.09], [3.03, 6.96, 11.59], [6.41, 10.13, 10.81], [4.5, 9.94, 5.05], [7.08, 4.93, 5.59], [9.54, 2.1, 5.55], [3.98, 10.98, 8.6]], "Si": [[4.82, 3.51, 1.46], [2.56, 10.34, 8.79], [9.78, 8.25, 6.95], [3.19, 4.29, 7.42], [8.24, 2.54, 10.21], [0.59, 9.98, 3.89], [1.52, 5.07, 5.09], [7.12, 7.26, 7.78], [0.3, 0.58, 2.01], [2.99, 5.78, 0.84], [1.99, 0.15, 11.39], [11.31, 7.21, 4.38], [3.39, 10.8, 4.38], [1.15, 11.43, 6.29], [3.26, 0.84, 2.1], [4.08, 5.39, 3.5], [5.69, 5.52, 5.97], [8.65, 11.09, 7.35], [10.56, 1.53, 6.58], [7.58, 2.28, 1.32], [8.73, 5.34, 9.57], [10.72, 3.43, 8.93], [9.97, 7.95, 10.12], [7.41, 9.58, 9.74]]}}, "density": {"method": "The volume that VASP's r²SCAN+rVV10 gave after the learned potential's quench.", "known_error": "It was 4% from the measured density (root mean square) in 45 oxide glasses and dense films.", "g_per_cm3": 2.32}, "thermal_conductivity": {"method": "Calculated by the harmonic theory of Allen and Feldman, in r²SCAN+rVV10 without spin, by our plane-wave PAW DFT code. That relaxed the cell's atoms again at its volume, to 0.003 eV/Å, and found its force constants by perturbation theory, at 500 eV and Γ. They were interpolated to 4×4×4 wavevectors, with the long-ranged forces of the Born charges. A mode's diffusivity sums its couplings to the others by the heat flux, and we gave that sum's delta function a Gaussian's standard deviation of 1.1 meV, which is four spacings of the lower half of the modes. The modes have Bose–Einstein statistics, and the structure is frozen at every temperature. Anharmonicity, the long free paths of sound waves, any electrons' heat and a film's interfaces are left out.", "known_error": "It usually reads low, and it failed its check on films. For about 55 bulk oxide glasses at room temperature, it gave a median 0.8 of the measured value, and 0.65 to 1.1 for eight in ten. About a quarter of those were measured as diffusivities, which we multiplied by our own heat capacities. For 19 oxide and nitride films the median was 0.8 too, but that range was 0.5 to 1.6, and it predicted the changes between one laboratory's films no better than assuming none. In–Zn and In–Ga–Zn oxides read 0.45 to 0.75, and no oxide of Hf or Zr could be checked. Other temperatures are nearly unchecked, and the cold values can be much lower still, as Si₃N₄'s was at 100 K.", "at_300_k_w_per_m_k": 0.579, "along_x_y_and_z_at_300_k_w_per_m_k": [0.523, 0.604, 0.61], "by_temperature_w_per_m_k": {"100 K": 0.354, "150 K": 0.446, "200 K": 0.505, "250 K": 0.547, "300 K": 0.579, "400 K": 0.624, "500 K": 0.653, "600 K": 0.672}}, "dielectric_response": {"method": "Perturbation theory in r²SCAN+rVV10 by our DFT code, on a shifted 2×2×2 mesh, with the ions' part from the harmonic modes at Γ. One soft mode can dominate that part in a cell.", "known_error": "These weren't themselves checked against measurements. In 356 oxide cells both constants were a median 2% above those of a method in VASP, whose static constant erred by about 25% against measured oxides. That one was 1.6 to 1.8 times too high for five of nine films with much La or Zr, and only 0.4 to 0.6 of the four highest measured constants, those of Nb₂O₅, SrTa₂O₆, LaLuO₃ and a bismuth borate.", "electronic_dielectric_constant": 2.2, "static_dielectric_constant": 6.89, "mean_born_charges_e": {"K": 1.16, "Na": 1.03, "O": -1.6, "Si": 2.93}}, "run_times": ["r²SCAN+rVV10 relaxation, perturbation theory with a field and Allen–Feldman sums in our DFT code (102 atoms): 548 s on 16 vCPUs (AMD EPYC)."]}